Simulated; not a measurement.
{"formula": "WRu2Ir", "space_group": "Cmcm", "property": "optical response and colour of a metal", "method": {"name": "r²SCAN", "program": "dft", "known_error": "In our tests on 21 metals, its reflectance near 633 nm missed the measured one by 4 percentage points in the median, but by 19 to 28 in copper, TiN and AuAl₂, and in an earlier test by 38 in VN."}, "notes": ["The spectrum is that of independent particles, without local fields or spin–orbit coupling. The free electrons' damping isn't calculated, but taken as 0.1 eV. The transitions between bands are smeared by 0.1 eV, and their lifetimes, which would smooth peaks and dips, are left out.", "A reflectance is a flat surface's at normal incidence, and the colour is that of its mirror reflection in daylight. They and ε are means over polarisations. The film is free-standing and has that mean ε, and the sunlight is AM1.5G. The sphere is far smaller than the wavelength, and a value for a range is a mean over photon energy. The dip is the lowest clear local minimum from 390 to 750 nm, and its place is only rough.", "The lowest plasmon is taken as the first energy at which ε₁ rises through zero with an ε₂ under 2, or under 5 if that zero is sharp."], "caution": "The crystal's structure or ground state is in some doubt; see the notes after the results.", "values": {"unscreened_plasma_energy_of_free_electrons_eV": 4.87, "least_unscreened_plasma_energy_over_polarisations_eV": 4.77, "polarisation_of_plasmon_and_onset": "none, as they are those of the mean ε", "lowest_plasmon_eV": null, "interband_onset_eV": null, "reflectance_percent": {"450 nm": 62, "550 nm": 61, "633 nm": 58, "650 nm": 58}, "permittivity_at_633_nm": {"ε1": 18, "ε2": 36}, "dip_in_reflectance": {"wavelength_nm": 660, "reflectance_percent": 58}, "interband_ε2": {"0.5 eV": 104, "0.75 eV": 49, "1 eV": 33, "1.25 eV": 35, "1.5 eV": 39, "2 eV": 37, "3 eV": 40, "5 eV": 14}, "colour_CIELAB": {"L*": 82, "a*": -1, "b*": -1, "C*": 2}, "sunlight_absorbed_by_an_opaque_piece_percent": 37, "daylight_through_a_10_nm_film_percent": 9, "width_of_hyperbolic_range_eV": 0.0, "absorption_of_a_small_sphere_in_water_um2_per_um3": {"400 to 700 nm": 5.9, "700 to 1350 nm": 3.3}, "mean_interband_ε2_from_800_to_2500_nm": 46}, "structure": {"cell": {"a": 5.489, "b": 9.465, "c": 4.357}, "sites": [["W", "4c", 0, 0.1644, 0.25], ["Ru", "8g", 0.2488, 0.9183, 0.25], ["Ir", "4c", 0, 0.6662, 0.25]], "relaxed_in": "r²SCAN", "starting_structure": "a guess, made by putting other elements into another crystal's structure, and relaxing or resizing it with learned potentials"}, "ground_state": {"method": "r²SCAN", "program": "dft", "energy_above_hull_meV_per_atom": 0, "magnetic_order": "none"}, "notes_on_the_results": {"notes": ["The free electrons' plasma energy is 4.87 eV (4.8 along a, 4.8 along b and 5.1 along c). The mean ε₁ first rises through zero at 1.01 eV, but with an ε₂ of 35 that is too damped to count as a plasmon. The mean ε has no plasmon up to 24 eV.", "Up to 8 eV, the mean ε₂ of the transitions between bands has a local peak of 41 at 2.2 eV. It is already over 1 at 0.3 eV, the lowest energy that is looked at, so no onset is given.", "At 633 nm, depending on the polarisation, it reflects 56% along a, 56% along b and 62% along c, a contrast of 6 points.", "The absorption of a small sphere of it in water has no strong, clear peak between 0.5 and 5 eV, but rises to 27 μm² per μm³ by 5 eV. The sphere's plasmon needs ε₁ near −3.5 and a small ε₂.", "From 2.48 eV to 3.28 eV, ε₁ is negative for one polarisation and positive for another, and that is the widest of several such stretches. But to count as hyperbolic it has to be larger in size than ε₂ in both, and no such range is 0.05 eV wide. Within that stretch it comes nearest at 2.98 eV, where ε is 7.4 + 42i along a, 7.1 + 41i along b and −7.0 + 38i along c.", "The remaining notes are on the crystal's structure and ground state.", "Learned potentials relaxed some other structures of this formula and put them higher, and DFT didn't calculate them, so one may still be lower."]}, "run_times": {"this_property": ["r²SCAN single point with independent-particle optics (8 atoms, 576 k-points, 76 empty bands, k·p interpolation between the k-points): 65 min on 4 vCPUs (AMD EPYC)."]}}